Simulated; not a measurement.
{"material": "amorphous Hf₆₇Al₁₈La₁₅ oxide", "family": "amorphous high-κ oxides", "design": {"base": "Hf", "second": "La", "second_percent": 15, "third": "Al", "third_percent": 18, "fourth": null, "fourth_percent": 0, "nitrogen": 0}, "nominal_atomic_percent": {"Al": 6.35, "Hf": 23.63, "La": 5.29, "O": 64.73}, "method": "One cell of this glass, which learned potentials quenched from the melt and DFT then relaxed. One cell's values scatter about the glass's. Springs kept the hot anions from pairing. So fast a quench leaves more disorder than a real glass has, and the composition may really crystallise or unmix. VASP then calculated the cells in r²SCAN+rVV10 at one k-point, without spin. A learned potential proposes how the ions follow a strain or a field, and directions in which it slides are pinned. That can leave one cell's modulus a fifth too high. The moduli are Voigt's averages, an upper bound. Neighbours are counted within 1.32 times the cation's usual distance to its three nearest anions, and their means are over the cations. The mean bond length averages each kind of bond's median. The formation energy is from the elements' crystals and molecules, with no correction. The electrons' responses are plain r²SCAN's. The spectrum is of independent electrons on a finer mesh, with the empty bands raised by HSE06's shift. Tauc's line is fitted where α is 30,000 to 200,000 per cm, and no gap is given where it ends well below the cells' lowest transitions. The index is at 633 nm, from ε∞ in a finite field, with that spectrum's dispersion.", "check_against_measurements": {"summary": "Against measurements on dense films and bulk glasses of oxides and oxynitrides, this method's mean error, and its root-mean-square error in a change, were: density 1% low and 5% (45 cases); Young's modulus 18% low and 21% (29 cases); index 1% high and 3% (34 cases); dielectric constant κ 3% low and 37% (76 cases); Tauc gap 13% low and 23% (31 cases, and 1 with no value). Over amorphous materials of all sorts, they were 1% high and 2% for 50 bond lengths, and 1% high and 13% for 53 coordination numbers. No formation energy or thermal conductivity was compared.", "properties": {"density": {"bar": "met", "least_change_taken_as_resolved": "12%"}, "Young's modulus": {"bar": "missed, with an error in a change of 21% (23% among films), against a bar of 11% and 64% for predicting no change", "least_change_taken_as_resolved": "26%"}, "refractive index": {"bar": "missed, with an error in a change of 4.1% among films, against a bar of 3.5% and 19% for predicting no change", "least_change_taken_as_resolved": "7%"}, "dielectric constant κ": {"bar": "missed, with an error in a change of 37% (45% among films), against a bar of 15% and 90% for predicting no change", "least_change_taken_as_resolved": "57%"}, "Tauc gap": {"bar": "missed, with an error in a change of 23%, against a bar of 9% and 39% for predicting no change", "least_change_taken_as_resolved": "26%"}, "mean bond length": {"bar": "missed, with an error in a change of 2.7% among films, against a bar of 2% and 22% for predicting no change", "least_change_taken_as_resolved": "4%"}, "mean coordination number": {"bar": "missed, with an error in a change of 13% (15% among films), against a bar of 10% and 69% for predicting no change", "least_change_taken_as_resolved": "17%"}}}, "atoms_in_the_cell": {"Al": 7, "Hf": 24, "La": 5, "O": 66}, "density_g_per_cm3": 8.252, "youngs_modulus_gpa": 141.555, "mean_coordination": 6.306, "mean_bond_length_angstrom": 2.137, "formation_energy_ev_per_atom": -3.672, "static_dielectric_constant": 18.064, "refractive_index": 2.043, "tauc_gap_ev": 5.727, "bulk_modulus_gpa": 107.368, "shear_modulus_gpa": 55.283, "electronic_dielectric_constant": 4.064, "hse06_gap_between_levels_at_gamma_ev": 5.647, "failures": [], "structure_from_the_learned_potential": {"cubic_cell_side_angstrom": 10.801, "positions_angstrom": {"Al": [[5.043, 0.069, 9.443], [0.949, 2.362, 4.442], [4.434, 6.271, 8.49], [3.299, 0.826, 7.517], [5.721, 5.392, 4.87], [10.046, 8.371, 8.647], [2.483, 4.87, 4.371]], "Hf": [[3.539, 5.688, 1.068], [6.866, 5.828, 2.243], [1.698, 8.301, 3.143], [5.491, 2.675, 2.018], [6.91, 0.133, 4.56], [9.077, 8.319, 1.633], [2.817, 0.415, 0.569], [3.369, 0.374, 3.75], [8.151, 10.619, 7.562], [7.075, 4.896, 7.689], [10.024, 10.768, 3.693], [4.146, 3.109, 9.418], [10.13, 5.633, 3.383], [8.373, 2.942, 5.547], [7.373, 7.782, 9.84], [0.515, 10.198, 6.434], [1.143, 6.981, 6.385], [0.929, 3.128, 7.235], [8.771, 2.729, 2.274], [4.522, 2.802, 5.629], [1.299, 3.409, 1.865], [1.266, 5.363, 9.373], [7.467, 1.735, 10.14], [8.786, 4.628, 10.524]], "La": [[2.774, 8.603, 9.199], [4.573, 8.591, 5.983], [8.448, 7.852, 5.464], [5.11, 8.757, 1.939], [10.477, 0.397, 10.411]], "O": [[4.476, 2.258, 7.543], [5.406, 1.862, 4.045], [8.193, 9.581, 3.584], [10.43, 2.591, 5.758], [2.28, 3.599, 8.814], [2.215, 3.215, 5.702], [5.567, 7.517, 8.993], [10.637, 1.959, 2.869], [5.448, 6.47, 1.024], [10.112, 4.322, 1.633], [1.491, 1.095, 7.424], [7.097, 1.559, 1.563], [0.817, 4.208, 3.846], [1.033, 5.177, 7.246], [8.281, 6.431, 0.647], [9.184, 2.362, 0.295], [10.42, 4.309, 9.438], [8.629, 4.138, 3.849], [3.062, 9.145, 4.355], [3.25, 6.196, 9.829], [2.393, 2.186, 3.312], [8.738, 4.172, 7.0], [6.484, 6.328, 6.311], [2.014, 6.622, 4.542], [0.7, 7.279, 8.96], [4.069, 4.783, 5.203], [6.369, 3.829, 5.835], [7.382, 4.053, 1.288], [7.174, 8.722, 0.898], [0.044, 7.244, 2.273], [3.374, 6.894, 7.252], [1.542, 9.95, 10.464], [2.948, 4.648, 2.668], [8.242, 8.566, 8.143], [10.342, 10.129, 8.297], [4.386, 3.772, 0.569], [10.375, 8.153, 6.846], [7.383, 3.58, 9.402], [1.996, 8.942, 6.857], [6.802, 10.646, 9.22], [7.308, 1.335, 6.288], [3.006, 7.498, 1.765], [9.456, 8.55, 10.383], [5.831, 4.358, 3.233], [5.265, 10.1, 3.83], [4.28, 10.16, 7.937], [2.249, 10.164, 2.265], [0.995, 0.567, 4.755], [3.655, 0.82, 5.716], [5.109, 4.671, 8.439], [10.274, 6.278, 5.215], [4.337, 9.836, 10.717], [5.462, 1.725, 10.22], [3.317, 1.101, 9.415], [8.425, 1.449, 3.909], [10.025, 10.122, 1.783], [0.182, 9.048, 4.364], [1.668, 4.889, 0.505], [9.348, 10.49, 5.819], [5.824, 6.868, 3.808], [8.08, 6.033, 9.024], [1.47, 1.904, 0.548], [8.441, 6.858, 3.15], [8.835, 1.297, 8.724], [4.252, 1.039, 1.9], [6.777, 9.614, 6.093]]}}, "structure_relaxed_by_dft": {"cubic_cell_side_angstrom": 10.779, "positions_angstrom": {"Al": [[5.041, 0.067, 9.426], [0.966, 2.364, 4.446], [4.426, 6.244, 8.454], [3.285, 0.834, 7.508], [5.714, 5.378, 4.845], [10.014, 8.359, 8.628], [2.478, 4.849, 4.371]], "Hf": [[3.528, 5.67, 1.058], [6.855, 5.826, 2.211], [1.68, 8.281, 3.124], [5.466, 2.663, 2.027], [6.898, 0.134, 4.546], [9.044, 8.312, 1.645], [2.82, 0.411, 0.575], [3.33, 0.36, 3.758], [8.139, 10.597, 7.543], [7.07, 4.877, 7.67], [10.016, 10.765, 3.689], [4.128, 3.103, 9.396], [10.109, 5.621, 3.383], [8.356, 2.934, 5.533], [7.357, 7.76, 9.818], [0.52, 10.186, 6.426], [1.151, 6.974, 6.367], [0.873, 3.137, 7.238], [8.753, 2.728, 2.274], [4.502, 2.795, 5.618], [1.298, 3.405, 1.86], [1.268, 5.352, 9.347], [7.452, 1.736, 10.114], [8.779, 4.611, 10.498]], "La": [[2.783, 8.573, 9.192], [4.573, 8.575, 5.984], [8.433, 7.849, 5.452], [5.071, 8.722, 1.976], [10.457, 0.393, 10.394]], "O": [[4.48, 2.251, 7.531], [5.414, 1.867, 4.045], [8.179, 9.564, 3.568], [10.406, 2.562, 5.723], [2.264, 3.58, 8.786], [2.198, 3.224, 5.7], [5.547, 7.502, 8.95], [10.623, 1.96, 2.875], [5.432, 6.442, 0.987], [10.093, 4.317, 1.623], [1.476, 1.11, 7.416], [7.081, 1.563, 1.566], [0.81, 4.193, 3.835], [1.03, 5.175, 7.23], [8.284, 6.417, 0.641], [9.166, 2.357, 0.293], [10.404, 4.275, 9.397], [8.62, 4.134, 3.846], [3.066, 9.096, 4.33], [3.242, 6.169, 9.794], [2.412, 2.198, 3.319], [8.75, 4.128, 7.015], [6.487, 6.322, 6.277], [2.001, 6.599, 4.52], [0.677, 7.266, 8.954], [4.068, 4.776, 5.19], [6.367, 3.82, 5.824], [7.375, 4.049, 1.279], [7.135, 8.662, 0.927], [0.035, 7.236, 2.266], [3.347, 6.864, 7.232], [1.549, 9.928, 10.444], [2.941, 4.644, 2.664], [8.223, 8.536, 8.108], [10.308, 10.114, 8.278], [4.36, 3.748, 0.573], [10.365, 8.154, 6.828], [7.36, 3.577, 9.379], [2.009, 8.935, 6.844], [6.801, 10.616, 9.21], [7.292, 1.328, 6.277], [2.988, 7.484, 1.737], [9.404, 8.555, 10.359], [5.835, 4.357, 3.224], [5.246, 10.086, 3.838], [4.278, 10.143, 7.924], [2.214, 10.144, 2.265], [1.03, 0.562, 4.734], [3.636, 0.819, 5.713], [5.107, 4.653, 8.415], [10.252, 6.266, 5.212], [4.333, 9.815, 10.703], [5.447, 1.715, 10.193], [3.305, 1.098, 9.396], [8.404, 1.449, 3.898], [10.007, 10.11, 1.783], [0.187, 9.033, 4.364], [1.656, 4.884, 0.501], [9.335, 10.487, 5.796], [5.796, 6.861, 3.774], [8.075, 6.021, 8.999], [1.468, 1.896, 0.553], [8.421, 6.837, 3.145], [8.82, 1.314, 8.695], [4.242, 1.022, 1.917], [6.765, 9.597, 6.083]]}}, "run_times": ["melt and quench on the learned potential PET-MAD-S 1.6, 6 runs (102 atoms): 4,346 to 5,579 s each on 4 vCPUs (AMD EPYC, Intel Xeon).", "r²SCAN+rVV10 relaxation in VASP, 6 runs (102 atoms): 339 to 941 s each on 16 vCPUs (AMD EPYC, Intel Xeon).", "r²SCAN response to a field in VASP, 4 runs (102 atoms): 1,287 to 1,973 s each on 16 vCPUs (AMD EPYC, Intel Xeon).", "r²SCAN+rVV10 force constants in VASP, 4 runs (102 atoms): 701 to 1,184 s each on 16 vCPUs (AMD EPYC, Intel Xeon).", "r²SCAN+rVV10 elastic constants in VASP, 6 runs (102 atoms): 1,167 to 2,164 s each on 16 vCPUs (AMD EPYC, Intel Xeon).", "HSE06 levels in VASP, 4 runs (102 atoms): 243 to 456 s each on 16 vCPUs (AMD EPYC, Intel Xeon).", "r²SCAN optical spectrum in VASP, 4 runs (102 atoms): 663 to 1,108 s each on 16 vCPUs (AMD EPYC, Intel Xeon)."]}